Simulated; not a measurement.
{"material": "amorphous Hf₅₄Lu₄₆ oxynitride with 29% N", "family": "amorphous high-κ oxides", "design": {"base": "Hf", "second": "Lu", "second_percent": 46, "third": null, "third_percent": 0, "fourth": null, "fourth_percent": 0, "nitrogen": 29}, "nominal_atomic_percent": {"Hf": 21.21, "Lu": 18.07, "N": 17.61, "O": 43.11}, "method": "The learned potential PET-MAD-S 1.6 cooled 6 melts of about 101 atoms (starting temperature 4400 K) at 97 to 880 K/ps, with its pressure corrected to DFT's, to 45% of their starting temperature, and then to 300 K in a few ps. r²SCAN+rVV10 then relaxed each glass's atoms and volume at 0 K. Springs kept the hot anions from pairing. So fast a quench leaves more disorder than a real glass has, and the composition may really crystallise or unmix. VASP then calculated the cells in r²SCAN+rVV10 at one k-point, without spin. A cell counts as relaxed if no force is over 0.15 eV/Å. A learned potential proposes how the ions follow a strain or a field, and directions in which it slides are pinned. That can leave one cell's modulus a fifth too high. The moduli are Voigt's averages, an upper bound. Neighbours are counted within 1.32 times the cation's usual distance to its three nearest anions, and their means are over the cations. The mean bond length averages each kind of bond's median. The formation energy is from the elements' crystals and molecules, whose runs had their own cutoff and k-meshes, with no correction. The electrons' responses are plain r²SCAN's. The spectrum is of independent electrons on a finer mesh, with the empty bands raised by HSE06's shift. Tauc's line is fitted where α is 30,000 to 200,000 per cm, and no gap is given where it ends well below the cells' lowest transitions. The index is at 633 nm, from ε∞ in a finite field, with that spectrum's dispersion.", "check_against_measurements": {"summary": "Against measurements on dense films and bulk glasses of oxides and oxynitrides, this method's mean error, and its root-mean-square error in a change, were: density 1% low and 5% (45 cases); Young's modulus 18% low and 21% (29 cases); index 1% high and 3% (34 cases); dielectric constant κ 3% low and 37% (76 cases); Tauc gap 13% low and 23% (31 cases, and 1 with no value). Over amorphous materials of all sorts, they were 1% high and 2% for 50 bond lengths, and 1% high and 13% for 53 coordination numbers. No formation energy or thermal conductivity was compared.", "properties": {"density": {"bar": "met", "least_change_taken_as_resolved": "12%"}, "Young's modulus": {"bar": "missed, with an error in a change of 21% (23% among films), against a bar of 11% and 64% for predicting no change", "least_change_taken_as_resolved": "26%"}, "refractive index": {"bar": "missed, with an error in a change of 4.1% among films, against a bar of 3.5% and 19% for predicting no change", "least_change_taken_as_resolved": "7%"}, "dielectric constant κ": {"bar": "missed, with an error in a change of 37% (45% among films), against a bar of 15% and 90% for predicting no change", "least_change_taken_as_resolved": "57%"}, "Tauc gap": {"bar": "missed, with an error in a change of 23%, against a bar of 9% and 39% for predicting no change", "least_change_taken_as_resolved": "26%"}, "mean bond length": {"bar": "missed, with an error in a change of 2.7% among films, against a bar of 2% and 22% for predicting no change", "least_change_taken_as_resolved": "4%"}, "mean coordination number": {"bar": "missed, with an error in a change of 13% (15% among films), against a bar of 10% and 69% for predicting no change", "least_change_taken_as_resolved": "17%"}}}, "density_g_per_cm3": {"mean": 9.539, "standard_error": 0.163, "cells": 6}, "youngs_modulus_gpa": {"mean": 137.794, "standard_error": 8.102, "cells": 6}, "refractive_index": {"mean": 2.234, "standard_error": 0.026, "cells": 4}, "static_dielectric_constant": {"mean": 20.317, "standard_error": 1.392, "cells": 4}, "tauc_gap_ev": {"mean": 3.528, "standard_error": 0.125, "cells": 4}, "mean_coordination": {"mean": 5.824, "standard_error": 0.074, "cells": 6}, "mean_bond_length_angstrom": {"mean": 2.182, "standard_error": 0.005, "cells": 6}, "formation_energy_ev_per_atom": {"mean": -3.109, "standard_error": 0.017, "cells": 6}, "reuss_lower_bound_on_youngs_modulus_gpa": 125.087, "neighbours": {"Hf": {"N": {"number": 2.147, "median_distance_angstrom": 2.116}, "O": {"number": 3.574, "median_distance_angstrom": 2.107}}, "Lu": {"N": {"number": 1.523, "median_distance_angstrom": 2.338}, "O": {"number": 4.422, "median_distance_angstrom": 2.237}}, "N": {"Hf": {"number": 2.589, "median_distance_angstrom": 2.116}, "Lu": {"number": 1.551, "median_distance_angstrom": 2.338}}, "O": {"Hf": {"number": 1.766, "median_distance_angstrom": 2.107}, "Lu": {"number": 1.847, "median_distance_angstrom": 2.237}}}, "spectrum": {"note": "Near and below the gap it includes the defect states that so fast a quench leaves.", "photon_energy_ev": [2.5, 3.0, 3.5, 4.0, 4.5, 5.0, 5.5, 6.0, 6.5], "epsilon_2": [0.0, 0.0, 0.01, 0.34, 1.017, 2.227, 3.04, 3.839, 4.515]}, "notes_on_the_results": {"remarks": ["2 of the 6 melts showed Bragg peaks at first, and ended amorphous only when cooled again, faster.", "HSE06's highest filled and lowest empty levels at Γ, which may be a defect's, lie 3.54, 3.57, 3.78, 3.50 eV apart in the cells. It puts the six levels on each side of the gap 0.85 eV further apart, on average, than r²SCAN does.", "Tauc's line is fitted to the cells' mean r²SCAN spectrum of independent electrons, raised by that much, where α is 30,000 to 200,000 cm⁻¹. α first reaches 10,000 cm⁻¹ at 3.70 eV and 100,000 cm⁻¹ at 4.60 eV.", "The cells' own indices are 2.171, 2.297, 2.244, 2.223, and those cells' mean density is 9.467 g/cm³."]}, "run_times": ["melt and quench on the learned potential PET-MAD-S 1.6 (with VASP's single points, to correct its pressure), 6 runs (99 to 102 atoms): 9,122 to 17,584 s each on 4 vCPUs (AMD EPYC).", "r²SCAN+rVV10 relaxation in VASP, 6 runs (99 to 102 atoms): 1,783 to 10,842 s each on 16 vCPUs (AMD EPYC, Intel Xeon).", "r²SCAN response to a field in VASP, 4 runs (99 to 102 atoms): 2,737 to 7,657 s each on 16 vCPUs (AMD EPYC, Intel Xeon).", "r²SCAN response to a field in VASP (again, by damped steps, as the Born charges had missed their sum rule) (102 atoms): 7,615 s on 16 vCPUs (AMD EPYC).", "r²SCAN+rVV10 force constants in VASP, 4 runs (99 to 102 atoms): 1,400 to 1,557 s each on 16 vCPUs (AMD EPYC, Intel Xeon).", "r²SCAN+rVV10 elastic constants in VASP, 6 runs (99 to 102 atoms): 1,861 to 2,772 s each on 16 vCPUs (AMD EPYC).", "HSE06 levels in VASP, 4 runs (99 to 102 atoms): 409 to 1,090 s each on 16 vCPUs (AMD EPYC, Intel Xeon).", "r²SCAN optical spectrum in VASP, 4 runs (99 to 102 atoms): 1,203 to 2,197 s each on 16 vCPUs (AMD EPYC)."]}